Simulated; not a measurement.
{"formula": "Mg2Sn2As3P", "space_group": "C2", "property": "lattice thermal conductivity", "of": {"temperature_K": 600}, "method": {"name": "the phonons' Boltzmann equation with three-phonon, four-phonon and isotope scattering, and wave-like tunnelling between branches, on forces from r²SCAN+rVV10", "program": "The DFT code, phono3py 4.13 and FourPhonon 1.3, with our own scripts for the force constants", "known_error": "In our test of r²SCAN near 300 K on 44 crystals that are bonded in three dimensions, it lay typically 13% above single crystals' measured values and 50% above polycrystals', and one in ten was off by a factor of 2."}, "notes": ["As and P are ordered here on sites with like surroundings, over which a real sample may mix them at random. The conductivity is the ordered model's. Scattering by disorder is left out, so the disordered alloy's may be several times lower, above all where it mixes unlike masses.", "The conductivity is a mean over directions, for the perfect lattice as it is at 0 K, whether or not that survives to this temperature.", "The force constants were fitted to the forces in 178 randomly displaced supercells, with Born charges found by perturbation theory with r²SCAN.", "The strongest bonds set the cubic forces' share, which says little of a loosely held atom.", "The carriers' medians are weighted by the heat that each mode carries, and that of the free path needn't be the product of the other two. These medians follow whichever modes still carry the heat, so more scattering can raise them.", "Branches are counted from the lowest at each wavevector.", "The phonons' mesh has 1,210 wavevectors, and a listed mode's share of the heat is that of all its equivalent wavevectors together. The modes nearest Γ also stand for the longer waves that the mesh misses, so their shares, and those of the lowest frequencies, depend on the mesh. The four-phonon rates are sampled at random, so the lifetime and share of a mode that is scattered mostly that way can be far off.", "Tunnelling between branches is in the conductivity, and is left out of the shares of the heat and of the medians.", "The grains' walls are taken to scatter every phonon. The values by axis within one grain have the bulk crystal's tunnelling.", "An element's sites are numbered in the order in which the structure lists them.", "Wavevectors q are in the reciprocal axes of the conventional cell.", "The values leave out spin–orbit coupling.", "The remaining notes are on the crystal's structure and ground state.", "The gap in r²SCAN+rVV10 is typically 20 to 30% too narrow, by our tests."], "structure": {"cell": {"a": 13.186, "b": 6.044, "c": 6.004, "beta": 116.86}, "sites": [["Mg", "4c", 0.121, 0, 0.8629], ["Sn", "4c", 0.1242, 0.5105, 0.3777], ["As", "2a", 0, 0.2578, 0], ["As", "4c", 0.2502, 0.2579, 0.7533], ["P", "2b", 0, 0.7493, 0.5]], "relaxed_in": "r²SCAN+rVV10", "starting_structure": "a calculated one from the Open Quantum Materials Database"}, "values": {"conductivity_W_per_m_K": 5.4, "conductivity_by_axis_W_per_m_K": {"a": 5.7, "b": 5.2, "c": 5.1}, "principal_conductivities_W_per_m_K": [5.1, 5.2, 6.0], "isotopically_pure_conductivity_W_per_m_K": 5.5, "conductivity_in_100_nm_grains_W_per_m_K": 2.8, "conductivity_by_axis_within_one_100_nm_grain_W_per_m_K": {"a": 2.9, "b": 2.7, "c": 2.7}, "frequency_below_which_heat_is_carried_in_100_nm_grains_cm-1": {"50%": 48, "90%": 120}, "percent_of_heat_by_the_lowest_three_branches_in_100_nm_grains": 69, "lattice_thermal_diffusivity_mm2_per_s": 3.6, "isochoric_heat_capacity_MJ_per_m3_K": 1.52, "heat_carriers": {"median_free_path_nm": 94, "median_speed_km_per_s": 2.4, "median_lifetime_ps": 38, "percent_of_heat_capacity_that_carries_half_the_heat": 0.65}, "frequency_below_which_heat_is_carried_cm-1": {"50%": 36, "90%": 87}, "percent_of_heat_by_frequency_cm-1": {"0 to 20": 21, "20 to 40": 37, "40 to 60": 24, "60 to 80": 7, "80 to 100": 4, "100 to 120": 2, "120 to 140": 2, "over 140": 4}, "percent_of_heat_by_branch": {"1": 31, "2": 32, "3": 20, "4": 3, "5": 2, "6": 2, "7 to 24": 10}, "modes_that_carry_the_most_heat": [{"branch": 2, "at": "q = (0, 1/11, 1/11)", "equivalent_wavevectors": 4, "frequency_cm-1": 20, "speed_km_per_s": 3.0, "lifetime_ps": 130, "percent_of_heat": 2.1}, {"branch": 1, "at": "q = (1/5, 0, 0)", "equivalent_wavevectors": 2, "frequency_cm-1": 16, "speed_km_per_s": 2.7, "lifetime_ps": 260, "percent_of_heat": 2.1}, {"branch": 2, "at": "q = (0, 1/11, 0)", "equivalent_wavevectors": 2, "frequency_cm-1": 15, "speed_km_per_s": 2.8, "lifetime_ps": 260, "percent_of_heat": 2.1}, {"branch": 2, "at": "q = (1/5, 0, 0)", "equivalent_wavevectors": 2, "frequency_cm-1": 16, "speed_km_per_s": 2.7, "lifetime_ps": 240, "percent_of_heat": 2.0}, {"branch": 3, "at": "q = (0, 1/11, 0)", "equivalent_wavevectors": 2, "frequency_cm-1": 22, "speed_km_per_s": 4.3, "lifetime_ps": 100, "percent_of_heat": 2.0}, {"branch": 2, "at": "q = (1/5, 1/11, −1/11)", "equivalent_wavevectors": 4, "frequency_cm-1": 19, "speed_km_per_s": 2.9, "lifetime_ps": 120, "percent_of_heat": 1.9}, {"branch": 3, "at": "q = (0, 0, 1/11)", "equivalent_wavevectors": 2, "frequency_cm-1": 26, "speed_km_per_s": 4.5, "lifetime_ps": 82, "percent_of_heat": 1.9}, {"branch": 1, "at": "q = (0, 1/11, 0)", "equivalent_wavevectors": 2, "frequency_cm-1": 13, "speed_km_per_s": 2.6, "lifetime_ps": 240, "percent_of_heat": 1.7}], "heat_capacity_weighted_anharmonic_linewidth_percent_of_frequency": 2.2, "cubic_forces_at_classical_thermal_displacements_percent_of_harmonic": 26, "four_phonon_percent_of_heat_carrying_phonons_scattering": 17, "tunnelling_percent_of_conductivity": 2}, "ground_state": {"method": "r²SCAN+rVV10", "program": "dft", "energy_above_hull_meV_per_atom": 2, "magnetic_order": "none"}, "notes_on_the_results": {"notes": ["The direction of the lowest principal value lies 5° from c.", "The conductivity would be 21% higher without four-phonon scattering, and unchanged in the relaxation-time approximation.", "Our own correction for the longest sound waves, which phono3py's mesh samples poorly, gives 14% of the conductivity.", "Tunnelling isn't calculated again for the mean values without four-phonon scattering, with one isotope of each element and in grains, but is held at 0.10 W/(m K).", "By the fitted force constants, the lowest optical mode at Γ is 69 cm⁻¹, with 42% of its kinetic energy on As (22% on As1 and 21% on As2), 41% on Sn and 12% on Mg; and the lowest mode of the waves that double the cell, at q = (1, 0, 1/2), is 47 cm⁻¹, with 51% of its kinetic energy on Sn and 44% on As (23% on As2 and 21% on As1).", "A separate calculation of its harmonic spectrum, by frozen waves, found no imaginary mode at its own wavevectors."]}, "run_times": {"this_property": ["Drawing of randomly displaced supercells: 1 s on 4 vCPUs (AMD EPYC).", "r²SCAN+rVV10 single point, 42 runs (24 atoms): from 14 s to 24 s (both of those: 12 k-points) on 4 vCPUs (AMD EPYC), summing to 13 min.", "r²SCAN+rVV10 single point, 140 runs: from 6 s (24 atoms, 18 k-points) to 26 s (40 atoms, 16 k-points) on 16 vCPUs (AMD EPYC), summing to 29 min.", "r²SCAN DFPT permittivity and Born charges with their ground state (8 atoms, 120 k-points, 8×8×8 k-mesh for the density and further k-points of its own for the field's response): 5.4 min on 16 vCPUs (Intel Xeon).", "phono3py and FourPhonon, phonon Boltzmann transport with three-phonon scattering and randomly sampled four-phonon processes, after a fit of force constants to given forces (8 atoms, 1,210 three-phonon q-points): 4.9 min on 16 vCPUs (Intel Xeon).", "Together these used 11 vCPU-hours."]}}